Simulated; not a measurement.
{"material": "amorphous Cu₇₀Zr₁₈Si₁₂", "family": "amorphous metals", "design": {"base": "Cu", "second": "Si", "second_percent": 12, "third": "Zr", "third_percent": 18, "fourth": null, "fourth_percent": 0}, "nominal_atomic_percent": {"Cu": 70.0, "Si": 12.0, "Zr": 18.0}, "method": "One cell of this glass, which learned potentials quenched from the melt and DFT then relaxed. One cell's values scatter about the glass's. So fast a quench leaves more disorder than a real glass has, and the composition may really crystallise or unmix. VASP then calculated the cells in r²SCAN at one k-point, without spin. A cell counts as relaxed if no force is over 0.15 eV/Å. For the moduli, our DFT code relaxed the atoms of this cell further, to a tolerance of 0.01 eV/Å, in r²SCAN at one k-point, at VASP's volume and with spin treated as in VASP. No atom moved by more than 0.09 Å. Our DFT code then relaxed the atoms again under each of six strains, at ±1%. A cell gives no moduli if an atom then moves by over 0.15 Å. One k-point is coarse for a metal, so a finer mesh could move the moduli either way. The moduli are Voigt's averages, an upper bound. Neighbours are counted within the mean of their solid-angle shells, and their means are over the atoms. The mean bond length averages each kind of bond's median. The formation energy is from the elements' crystals and molecules, whose runs had their own cutoff and k-meshes, with no correction.", "check_against_measurements": {"summary": "Against measurements on amorphous metals, this method's mean error, and its root-mean-square error in a change, were: density 3% high and 9% (31 cases); Young's modulus 9% low and 17% (58 cases, and 2 with no value). Over amorphous materials of all sorts, they were 1% high and 2% for 50 bond lengths, and 1% high and 13% for 53 coordination numbers. No formation energy or thermal conductivity was compared. Magnetisations were compared almost only for alloys rich in Fe, Co and Ni. The spins start parallel, so a dilute alloy can keep a moment here and really be no ferromagnet, as Co₄₅Y₅₅ did, with 0.12 T. Moduli for which DFT relaxed the atoms under strain, as here, weren't compared with measurements. In those that were, a learned potential proposed how the atoms shift, which relaxes them less fully, and so gives stiffer values. So this record's method is probably further below measured moduli, on average, than that comparison shows.", "properties": {"density": {"bar": "missed, with an error in a change of 9%, against a bar of 5.5% and 80% for predicting no change", "least_change_taken_as_resolved": "10%"}, "Young's modulus": {"bar": "unchecked", "least_change_taken_as_resolved": "22%"}}}, "known_limit": "The mean bond length averages each kind of bond's median length, by their numbers. So it isn't a true mean, and can't show a tail of long bonds.", "atoms_in_the_cell": {"Cu": 70, "Si": 12, "Zr": 18}, "density_g_per_cm3": 7.744, "youngs_modulus_gpa": 102.497, "mean_coordination": 12.12, "mean_bond_length_angstrom": 2.679, "formation_energy_ev_per_atom": -0.147, "bulk_modulus_gpa": 144.423, "shear_modulus_gpa": 37.091, "failures": [], "structure_from_the_learned_potential": {"cubic_cell_side_angstrom": 11.131, "positions_angstrom": {"Cu": [[3.466, 1.401, 4.123], [8.268, 7.772, 8.328], [2.873, 6.98, 1.069], [4.64, 1.993, 2.049], [5.959, 8.385, 3.843], [7.326, 9.959, 7.792], [0.232, 1.344, 3.108], [6.496, 7.836, 6.547], [6.306, 10.071, 5.591], [9.401, 2.161, 0.932], [11.043, 3.692, 4.524], [0.373, 9.996, 6.331], [4.427, 10.948, 0.515], [2.678, 9.462, 1.491], [8.069, 0.315, 0.071], [10.497, 0.445, 7.792], [1.774, 0.753, 7.069], [0.162, 5.764, 5.931], [0.96, 5.714, 3.467], [1.052, 10.256, 8.942], [0.61, 8.857, 10.987], [1.583, 4.794, 0.704], [4.051, 11.001, 5.968], [4.677, 10.525, 3.241], [9.205, 9.421, 6.436], [6.045, 0.833, 7.252], [9.813, 5.662, 8.117], [3.079, 7.144, 7.442], [9.105, 6.999, 6.168], [10.16, 10.325, 4.146], [7.61, 3.079, 10.709], [5.296, 6.88, 0.028], [1.148, 7.996, 2.734], [10.878, 6.43, 1.181], [0.973, 1.67, 9.369], [10.755, 3.92, 2.059], [6.746, 3.209, 2.017], [5.515, 3.977, 5.971], [4.904, 6.335, 5.061], [9.288, 9.311, 0.293], [4.159, 8.614, 5.589], [3.926, 4.697, 1.403], [2.476, 0.74, 2.016], [9.3, 11.108, 2.045], [9.064, 4.529, 5.854], [1.657, 2.262, 5.285], [9.912, 7.256, 10.114], [8.413, 7.124, 1.074], [3.288, 5.852, 3.377], [7.257, 5.55, 7.208], [3.869, 2.197, 6.507], [0.427, 10.347, 1.823], [7.708, 10.775, 3.828], [9.543, 9.688, 9.05], [1.214, 5.284, 8.205], [2.07, 7.318, 5.131], [4.705, 3.889, 3.692], [10.872, 8.074, 4.847], [7.374, 9.24, 1.939], [6.636, 0.639, 1.91], [10.755, 1.078, 5.461], [4.979, 9.455, 7.765], [3.603, 8.167, 3.284], [5.621, 7.38, 8.801], [7.149, 4.207, 4.261], [8.45, 3.735, 8.411], [8.387, 8.454, 4.209], [8.384, 0.568, 6.021], [10.509, 0.256, 10.62], [0.71, 2.023, 0.738]], "Si": [[1.136, 6.626, 10.316], [2.552, 3.101, 8.347], [4.923, 5.72, 7.386], [7.62, 2.775, 6.467], [2.571, 9.493, 7.259], [7.239, 6.467, 4.831], [5.934, 1.256, 10.57], [9.994, 8.519, 2.409], [8.651, 4.67, 1.211], [5.012, 8.747, 1.465], [5.607, 4.262, 0.008], [1.989, 11.081, 10.944]], "Zr": [[1.96, 10.26, 4.309], [5.974, 1.577, 4.624], [2.775, 4.677, 5.986], [10.571, 4.114, 10.326], [3.505, 5.445, 9.71], [6.213, 5.986, 2.364], [10.941, 3.11, 7.211], [3.866, 0.437, 8.846], [8.895, 2.302, 3.681], [6.581, 9.379, 10.339], [3.266, 8.649, 9.947], [5.534, 3.253, 8.573], [3.252, 2.539, 10.95], [8.263, 1.17, 8.802], [2.121, 3.343, 2.889], [7.543, 5.793, 9.968], [0.318, 7.79, 7.792], [9.51, 5.912, 3.557]]}}, "structure_relaxed_by_dft": {"cubic_cell_side_angstrom": 11.129, "positions_angstrom": {"Cu": [[3.445, 1.427, 4.161], [8.317, 7.787, 8.314], [2.828, 7.0, 1.099], [4.633, 1.843, 2.119], [5.964, 8.376, 3.858], [7.349, 9.955, 7.791], [0.181, 1.339, 3.081], [6.503, 7.822, 6.571], [6.336, 10.05, 5.588], [9.419, 2.143, 0.857], [11.004, 3.682, 4.501], [0.448, 9.998, 6.351], [4.413, 10.928, 0.502], [2.661, 9.479, 1.506], [8.102, 0.247, 0.017], [10.495, 0.427, 7.765], [1.768, 0.805, 7.072], [0.177, 5.745, 5.885], [0.958, 5.715, 3.42], [1.081, 10.254, 8.923], [0.66, 8.862, 10.945], [1.584, 4.823, 0.75], [4.071, 10.966, 5.946], [4.673, 10.523, 3.247], [9.282, 9.447, 6.502], [6.031, 0.825, 7.279], [9.825, 5.651, 8.061], [3.086, 7.131, 7.432], [9.107, 7.009, 6.173], [10.155, 10.307, 4.155], [7.586, 3.097, 10.705], [5.303, 6.893, 0.044], [1.139, 8.047, 2.782], [10.953, 6.524, 1.193], [0.952, 1.684, 9.363], [10.718, 3.931, 2.026], [6.583, 3.264, 2.007], [5.515, 3.949, 5.985], [4.95, 6.268, 5.056], [9.313, 9.263, 0.321], [4.165, 8.559, 5.615], [3.925, 4.744, 1.42], [2.451, 0.74, 2.04], [9.289, 11.114, 2.04], [9.042, 4.558, 5.82], [1.582, 2.24, 5.243], [9.95, 7.231, 10.107], [8.475, 7.037, 1.038], [3.289, 5.855, 3.407], [7.223, 5.522, 7.19], [3.868, 2.172, 6.52], [0.394, 10.333, 1.809], [7.702, 10.791, 3.81], [9.57, 9.686, 9.083], [1.242, 5.243, 8.193], [2.058, 7.3, 5.111], [4.666, 3.846, 3.706], [10.87, 8.102, 4.874], [7.377, 9.219, 1.933], [6.749, 0.743, 1.895], [10.706, 1.066, 5.447], [5.011, 9.484, 7.777], [3.605, 8.186, 3.298], [5.581, 7.381, 8.782], [7.108, 4.22, 4.247], [8.44, 3.753, 8.424], [8.367, 8.489, 4.275], [8.357, 0.586, 6.018], [10.549, 0.212, 10.631], [0.721, 2.05, 0.718]], "Si": [[1.152, 6.623, 10.283], [2.562, 3.076, 8.342], [4.905, 5.681, 7.399], [7.625, 2.802, 6.453], [2.606, 9.482, 7.261], [7.264, 6.471, 4.85], [5.945, 1.215, 10.563], [9.957, 8.526, 2.447], [8.54, 4.588, 1.258], [4.999, 8.752, 1.459], [5.613, 4.353, 11.117], [1.946, 11.119, 10.965]], "Zr": [[1.938, 10.312, 4.313], [5.962, 1.557, 4.651], [2.768, 4.636, 5.962], [10.597, 4.208, 10.334], [3.499, 5.449, 9.711], [6.187, 6.023, 2.388], [10.88, 3.095, 7.226], [3.842, 0.469, 8.849], [8.84, 2.312, 3.608], [6.603, 9.343, 10.345], [3.309, 8.647, 9.94], [5.533, 3.255, 8.593], [3.328, 2.553, 11.008], [8.279, 1.18, 8.784], [2.093, 3.334, 2.869], [7.552, 5.811, 9.919], [0.355, 7.754, 7.761], [9.499, 5.908, 3.51]]}}, "run_times": ["tight r²SCAN relaxation in our DFT code, 6 runs (100 atoms): 24 to 85 s each on 16 vCPUs (AMD EPYC, Intel Xeon).", "r²SCAN relaxations in our DFT code at a strain of each sign, 31 runs (100 atoms): 44 to 271 s each on 16 vCPUs (AMD EPYC, Intel Xeon)."]}